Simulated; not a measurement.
{"formula": "SnTeSe4", "space_group": "P2/m", "property": "plasma frequency and Fermi velocity", "method": {"name": "r²SCAN+rVV10", "program": "The DFT code and BoltzTraP2 26.3.1", "known_error": "In our tests on 28 metals, its plasma frequencies missed the measured ones by 13% in the median and were mostly too high, most of all in the magnets Fe and FeSn, at 1.7 and 2.6 times the measured."}, "notes": ["BoltzTraP2 interpolated the bands from 924 irreducible k-points. The sums over the Fermi surface are at 300 K, without spin–orbit coupling. The plasma frequency is Drude's, unscreened. All electrons are taken to have one mean free path λ, which isn't calculated. Correlations that make electrons heavier are left out."], "caution": "Some of these results are doubtful; see the notes after them.", "values": {"plasma_frequency_eV": 0.44, "rms_fermi_velocity_1e5_m_per_s": 2.27, "resistivity_times_mean_free_path_1e-16_ohm_m2": 632, "lowest_plasma_frequency_eV": 0.37, "highest_plasma_frequency_eV": 0.52, "resistivity_times_mean_free_path_along_best_axis_1e-16_ohm_m2": 469, "resistivity_times_mean_free_path_along_worst_axis_1e-16_ohm_m2": 874}, "structure": {"cell": {"a": 6.713, "b": 3.881, "c": 6.655, "beta": 109.32}, "sites": [["Sn", "1a", 0, 0, 0], ["Te", "1e", 0.5, 0.5, 0], ["Se", "2m", 0.2383, 0, 0.7379], ["Se", "2n", 0.2399, 0.5, 0.2545]], "relaxed_in": "r²SCAN+rVV10", "starting_structure": "a calculated one from the Alexandria database"}, "ground_state": {"method": "r²SCAN+rVV10", "program": "dft", "energy_above_hull_meV_per_atom": 19, "magnetic_order": "none"}, "notes_on_the_results": {"notes": ["The plasma frequency is 0.52 eV at 18° from a, 0.42 along b and 0.37 at 18° from the normal to the ab plane, with a root mean square of 0.44. On their own k-mesh, these sums have 0.040 states per eV and atom at the Fermi level.", "The resistivity times λ is 469 × 10⁻¹⁶ Ω m² at 17° from a, 678 along b and 874 at 17° from the normal to the ab plane, with a harmonic mean of 632.", "In this method it has few carriers, whose number rests on a slight overlap of the bands, so these figures are only rough.", "The remaining notes are on the crystal's structure and ground state.", "The ground state's bands, in r²SCAN+rVV10, touch or overlap only slightly, and that functional can close a real gap."]}, "run_times": {"this_property": ["r²SCAN+rVV10 single point with band energies, 4 runs (6 atoms, 250 k-points): from 9 s (bands at 126 k-points) to 16 s (bands at 924 k-points) on 16 vCPUs (AMD EPYC), summing to 48 s.", "BoltzTraP2, band interpolation and Boltzmann transport, 3 runs (6 atoms, 2 bands): from 3 s (126 irreducible k-points) to 3 s (924 irreducible k-points) on 4 vCPUs (AMD EPYC), summing to 9 s.", "r²SCAN+rVV10 single point with band energies (6 atoms, 250 k-points, bands at 320 k-points): 11 s on 16 vCPUs (AMD EPYC).", "Together these used 16 vCPU-minutes."]}}